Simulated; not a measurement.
{"material": "BiIn₀.₇₅Lu₀.₂₅O₃/KNbO₃ on KNbO₃(001)", "family": "junctions of perovskite oxides", "design": {"substrate": "KNbO3", "face": "001", "first": "BiIn0.75Lu0.25O3", "second": "KNbO3"}, "junction": "BiIn₀.₇₅Lu₀.₂₅O₃/KNbO₃ on KNbO₃(001)", "structure": "perovskite", "substrate": "KNbO₃", "face": "(001)", "method": {"program": "dft", "version": "0.2.0 for most permittivities and relaxations of superlattices", "settings": "PAW at 520 eV. Each layer is relaxed in r²SCAN as a strained bulk crystal. Its band edges are those of a dielectric-dependent hybrid, which is PBE0 with its share of exact exchange set once to the inverse of the layer's electronic permittivity in r²SCAN. r²SCAN adds the shifts from a finer k-mesh and from spin–orbit coupling. The potentials at the atoms of an r²SCAN superlattice line up the two layers, whose middles are held while the interfaces relax, and the barriers are the mean of its two interfaces'."}, "check_against_measurements": {"summary": "The barrier for holes was compared with five measured junctions (Schafranek et al., 2011; Treske et al., 2015; Baniecki et al., 2017; Kim et al., 2019; Hoffmann et al., 2026), which are too few for a verdict. Two of the five are photoemission values that their authors think 0.3 and 0.4 eV too small, and two more junctions were left out since laboratories disagree. Its mean error was 0.58 eV in a value, more than the measured values' mean size of 0.34 eV, and 0.43 eV in a change between two junctions, which beats predicting no change (0.73 eV) only through one of the five. Two barriers calculated as 1.1 eV were measured as 0.16 and 0.30 eV, and one calculated as −0.54 eV as 0.15 eV. HSE06, which hadn't been chosen beforehand, did better on the same five, with 0.37 eV in a value and 0.16 eV in a change. The barrier for electrons did worse than predicting no change, with a mean error of 1.2 eV on six junctions, whose values were derived from valence offsets and gaps, or from tunnelling fits that their authors call underestimates (Kim et al., 2017 and 2019; Cho et al., 2021). Alloys and the gaps are unchecked.", "properties": {"barrier for holes": {"bar": "missed, with too few cases, an error in a change of 0.43 eV, against a bar of 0.35 and 0.73 for predicting no change, and an error in a value of 0.58 eV, against a bar of 0.17", "least_change_taken_as_resolved": "0.75 eV"}}, "failed": {"barrier for electrons": "an error in a change of 0.83 eV, against a bar of 0.13 and 0.27 for predicting no change"}}, "warnings": "An alloy is one small ordered cell, the interfaces are undoped, and the atoms don't vibrate. Whether a layer could be grown, or would relax its strain, separate or take another structure, is untested. Each bulk layer keeps a centre of inversion, so a ferroelectric is calculated unpolarised. The superlattice's free planes can polarise. In five junctions with a titanate, barring their moves in the plane changed the r²SCAN line-up by up to 0.05 eV. Relaxed in the DFT code's r²SCAN, eleven alloys' lattice constants lay from 0.1% below to 0.8% above the interpolated ones, so an alloy's strains can be out by that much. Two B cations in equal amounts are in rock-salt order, whose gap may be far from a random alloy's. The layers share an AO plane at one interface and a BO₂ plane at the other, and the barriers are the mean of the two. Those planes leave no charge even where the cations' valences differ, so any electron gas is left out.", "definitions": "The barrier for electrons is the second layer's conduction edge less the first's, and that for holes is the first's valence edge less the second's. Of the four methods, the last is the result, and the only one that the check against measurements speaks of. The substrate only sets the lattice in the plane. Strain is positive under tension, against a lattice that in an alloy is interpolated linearly between calculated ones.", "barriers_from_the_first_layer_into_the_second_eV": {"r²SCAN": {"electrons": -2.101, "holes": 0.796}, "HSE06": {"electrons": -2.079, "holes": 0.995}, "dielectric-dependent hybrid": {"electrons": -2.059, "holes": 0.91}, "that hybrid with spin–orbit coupling": {"electrons": -1.598, "holes": 0.884}}, "calculated_alignment": "staggered (type II)", "layers": [{"material": "BiIn₀.₇₅Lu₀.₂₅O₃", "is_an_ordered_model_of_an_alloy": true, "strains_along_the_cell_vectors_in_the_plane_percent": [-2.8, -2.8], "principal_strains_in_the_plane_percent": [-2.8, -2.8], "strain_along_the_growth_percent": 3.16, "mean_bonds_A": {"In–O": 2.169, "Lu–O": 2.196}, "mean_B_O_B_angles_degrees": {"in the plane": 138.3, "across the plane": 141.1}, "electronic_permittivity_r2scan": 5.67, "share_of_exact_exchange": 0.176, "orbitals_of_the_edges_r2scan": {"valence": {"O 2s": 0.006, "O 2p": 0.775, "In 4d": 0.005, "Lu 4f": 0.022, "Bi 6s": 0.173, "Bi 6p": 0.013}, "conduction": {"O 2s": 0.135, "O 2p": 0.149, "In 5s": 0.074, "In 5p": 0.065, "Lu 5d": 0.009, "Bi 6s": 0.023, "Bi 6p": 0.543}}, "gap_eV": {"r²SCAN": 3.252, "HSE06": 3.913, "dielectric-dependent hybrid": 4.083, "that hybrid with spin–orbit coupling": 3.603}, "structure_before_relaxing_A": {"symbols": ["O", "O", "O", "O", "O", "O", "O", "O", "O", "O", "O", "O", "In", "In", "In", "Lu", "Bi", "Bi", "Bi", "Bi"], "cell": [[5.652, 0.0, 0.0], [0.0, 5.652, 0.0], [0.0, 0.0, 8.364478]], "positions": [[1.2717, 1.5543, -0.209129], [4.0977, 1.2717, 0.209129], [1.5543, 4.3803, -0.209129], [4.3803, 4.0977, 0.209129], [0.282578, 0.0, 2.091119], [2.543422, 2.826, 2.091119], [1.2717, 1.5543, 4.391367], [4.0977, 1.2717, 3.97311], [1.5543, 4.3803, 4.391367], [4.3803, 4.0977, 3.97311], [-0.282578, 0.0, 6.273358], [3.108578, 2.826, 6.273358], [0.0, 0.0, 0.0], [2.826, 2.826, 0.0], [0.0, 0.0, 4.182239], [2.826, 2.826, 4.182239], [2.826, 0.0, 2.091119], [0.0, 2.826, 2.091119], [2.826, 0.0, 6.273358], [0.0, 2.826, 6.273358]]}, "structure_after_relaxing_A": {"symbols": ["O", "O", "O", "O", "O", "O", "O", "O", "O", "O", "O", "O", "In", "In", "In", "Lu", "Bi", "Bi", "Bi", "Bi"], "cell": [[5.652, 0.0, 0.0], [0.0, 5.652, 0.0], [-0.026488, -0.020319, 8.482659]], "positions": [[0.98886, 1.751722, 7.959508], [3.839635, 1.052268, 0.517071], [1.785877, 4.579413, 7.965588], [4.636652, 3.879959, 0.523151], [0.725613, 0.209501, 2.110016], [2.111203, 3.009981, 2.109869], [0.962854, 1.774838, 4.760866], [3.842959, 1.013117, 3.684186], [1.782552, 4.618564, 4.798473], [4.662658, 3.856843, 3.721793], [4.899899, -0.22982, 6.372643], [3.514309, 2.6217, 6.372789], [-0.0, -0.0, -0.0], [2.826, 2.826, -0.0], [-0.013244, -0.01016, 4.241329], [2.812756, 2.81584, 4.241329], [2.898238, -0.219528, 2.090645], [-0.061837, 2.598094, 2.112084], [2.727274, 0.199209, 6.392014], [0.035349, 3.033587, 6.370575]]}}, {"material": "KNbO₃", "is_an_ordered_model_of_an_alloy": false, "strains_along_the_cell_vectors_in_the_plane_percent": [0.0, 0.0], "principal_strains_in_the_plane_percent": [0.0, 0.0], "strain_along_the_growth_percent": 0.0, "mean_bonds_A": {"Nb–O": 1.998}, "mean_B_O_B_angles_degrees": {"in the plane": 180.0, "across the plane": 180.0}, "electronic_permittivity_r2scan": 5.73, "share_of_exact_exchange": 0.174, "orbitals_of_the_edges_r2scan": {"valence": {"O 2p": 1.0}, "conduction": {"Nb 4d": 1.0}}, "gap_eV": {"r²SCAN": 1.947, "HSE06": 2.828, "dielectric-dependent hybrid": 2.934, "that hybrid with spin–orbit coupling": 2.889}, "structure_before_relaxing_A": {"symbols": ["O", "O", "O", "O", "O", "O", "O", "O", "O", "O", "O", "O", "Nb", "Nb", "Nb", "Nb", "K", "K", "K", "K"], "cell": [[5.652, 0.0, 0.0], [0.0, 5.652, 0.0], [0.0, 0.0, 7.992]], "positions": [[1.2717, 1.5543, -0.199828], [4.0977, 1.2717, 0.199828], [1.5543, 4.3803, -0.199828], [4.3803, 4.0977, 0.199828], [0.28256, 0.0, 1.998], [2.54344, 2.826, 1.998], [1.2717, 1.5543, 4.195828], [4.0977, 1.2717, 3.796172], [1.5543, 4.3803, 4.195828], [4.3803, 4.0977, 3.796172], [-0.28256, 0.0, 5.994], [3.10856, 2.826, 5.994], [0.0, 0.0, 0.0], [2.826, 2.826, 0.0], [0.0, 0.0, 3.996], [2.826, 2.826, 3.996], [2.826, 0.0, 1.998], [0.0, 2.826, 1.998], [2.826, 0.0, 5.994], [0.0, 2.826, 5.994]]}, "structure_after_relaxing_A": {"symbols": ["O", "O", "O", "O", "O", "O", "O", "O", "O", "O", "O", "O", "Nb", "Nb", "Nb", "Nb", "K", "K", "K", "K"], "cell": [[5.652, 0.0, 0.0], [0.0, 5.652, 0.0], [0.0, 0.0, 7.992261]], "positions": [[1.413109, 1.412932, 7.992041], [4.239109, 1.413068, 0.00022], [1.412891, 4.238932, 7.992041], [4.238891, 4.239068, 0.00022], [-0.000508, -0.000347, 1.998065], [2.826508, 2.825653, 1.998065], [1.413109, 1.412932, 3.99635], [4.239109, 1.413068, 3.99591], [1.412891, 4.238932, 3.99635], [4.238891, 4.239068, 3.99591], [5.652508, 0.000347, 5.994196], [2.825492, 2.826347, 5.994196], [0.0, -0.0, 0.0], [2.826, 2.826, 0.0], [0.0, -0.0, 3.99613], [2.826, 2.826, 3.99613], [2.825328, -0.000307, 1.998065], [0.000672, 2.825693, 1.998065], [2.826672, 0.000307, 5.994196], [-0.000672, 2.826307, 5.994196]]}}], "superlattice": {"thicknesses_A": {"BiIn₀.₇₅Lu₀.₂₅O₃": 23.3, "KNbO₃": 26.0}, "atoms_held": [1, 3, 6, 8, 11, 14, 17, 20, 23, 26, 29, 31, 34, 36, 39, 42, 45, 48, 51, 53, 56, 59, 63, 66, 70, 73, 76, 79, 82, 85, 89, 92, 95, 98, 102, 105, 108, 111, 115, 118], "structure_before_relaxing_A": {"symbols": ["O", "O", "O", "O", "O", "O", "O", "O", "O", "O", "O", "O", "O", "O", "O", "O", "O", "O", "O", "O", "O", "O", "O", "O", "O", "O", "O", "O", "O", "O", "O", "O", "O", "In", "In", "In", "In", "In", "In", "In", "In", "Lu", "Lu", "Lu", "Bi", "Bi", "Bi", "Bi", "Bi", "Bi", "Bi", "Bi", "Bi", "Bi", "Bi", "O", "O", "O", "O", "O", "O", "O", "O", "O", "O", "O", "O", "O", "O", "O", "O", "O", "O", "O", "O", "O", "O", "O", "O", "O", "O", "O", "O", "O", "O", "O", "O", "O", "O", "O", "O", "O", "O", "O", "Nb", "Nb", "Nb", "Nb", "Nb", "Nb", "Nb", "Nb", "Nb", "Nb", "Nb", "Nb", "Nb", "K", "K", "K", "K", "K", "K", "K", "K", "K", "K", "K", "K", "K"], "cell": [[5.652, 0.0, 0.0], [0.0, 5.652, 0.0], [-0.072842, -0.055877, 49.30216]], "positions": [[0.942506, 1.716164, 48.77901], [0.98886, 1.751722, 7.959508], [0.962372, 1.731403, 16.442167], [3.813147, 1.031949, 8.99973], [3.786659, 1.01163, 17.482389], [1.739523, 4.543855, 48.78509], [1.785877, 4.579413, 7.965588], [1.759389, 4.559094, 16.448247], [4.610164, 3.85964, 9.00581], [4.583676, 3.839321, 17.488469], [0.725613, 0.209501, 2.110016], [0.699125, 0.189182, 10.592675], [0.672637, 0.168863, 19.075334], [2.111203, 3.009981, 2.109869], [2.084715, 2.989662, 10.592528], [2.058227, 2.969343, 19.075187], [0.962854, 1.774838, 4.760866], [0.936366, 1.754519, 13.243525], [0.909878, 1.7342, 21.726184], [3.842959, 1.013117, 3.684186], [3.816471, 0.992798, 12.166845], [3.789983, 0.972479, 20.649504], [1.782552, 4.618564, 4.798473], [1.756064, 4.598245, 13.281132], [1.729576, 4.577926, 21.763791], [4.662658, 3.856843, 3.721793], [4.63617, 3.836524, 12.204452], [4.609682, 3.816205, 20.687111], [4.899899, 5.42218, 6.372643], [4.873411, 5.401861, 14.855302], [3.514309, 2.6217, 6.372789], [3.487821, 2.601381, 14.855448], [3.461333, 2.581062, 23.338107], [0.0, 0.0, 0.0], [5.625512, 5.631681, 8.482659], [5.599024, 5.611362, 16.965318], [2.799512, 2.805681, 8.482659], [2.773024, 2.785362, 16.965318], [5.638756, 5.64184, 4.241329], [5.612268, 5.621521, 12.723988], [5.58578, 5.601202, 21.206647], [2.812756, 2.81584, 4.241329], [2.786268, 2.795521, 12.723988], [2.75978, 2.775202, 21.206647], [2.898238, 5.432472, 2.090645], [2.87175, 5.412153, 10.573304], [2.845262, 5.391834, 19.055963], [5.590163, 2.598094, 2.112084], [5.563675, 2.577775, 10.594743], [5.537187, 2.557456, 19.077402], [2.727274, 0.199209, 6.392014], [2.700786, 0.17889, 14.874673], [0.035349, 3.033587, 6.370575], [0.008861, 3.013268, 14.853234], [-0.017627, 2.992949, 23.335893], [1.340267, 1.357055, 25.325158], [1.340267, 1.357055, 33.317419], [1.340267, 1.357055, 41.30968], [4.166267, 1.357191, 25.325598], [4.166267, 1.357191, 33.317859], [4.166267, 1.357191, 41.31012], [4.239109, 1.413068, 0.00022], [1.340049, 4.183055, 25.325158], [1.340049, 4.183055, 33.317419], [1.340049, 4.183055, 41.30968], [4.166049, 4.183191, 25.325598], [4.166049, 4.183191, 33.317859], [4.166049, 4.183191, 41.31012], [4.238891, 4.239068, 0.00022], [5.57865, 5.595776, 27.323443], [5.57865, 5.595776, 35.315704], [5.57865, 5.595776, 43.307965], [2.753666, 2.769776, 27.323443], [2.753666, 2.769776, 35.315704], [2.753666, 2.769776, 43.307965], [1.340267, 1.357055, 29.321728], [1.340267, 1.357055, 37.313989], [1.340267, 1.357055, 45.30625], [4.166267, 1.357191, 29.321288], [4.166267, 1.357191, 37.313549], [4.166267, 1.357191, 45.30581], [1.340049, 4.183055, 29.321728], [1.340049, 4.183055, 37.313989], [1.340049, 4.183055, 45.30625], [4.166049, 4.183191, 29.321288], [4.166049, 4.183191, 37.313549], [4.166049, 4.183191, 45.30581], [5.579666, 5.59647, 23.327313], [5.579666, 5.59647, 31.319574], [5.579666, 5.59647, 39.311835], [5.579666, 5.59647, 47.304096], [2.75265, 2.77047, 31.319574], [2.75265, 2.77047, 39.311835], [2.75265, 2.77047, 47.304096], [5.579158, 5.596123, 25.325378], [5.579158, 5.596123, 33.317639], [5.579158, 5.596123, 41.3099], [2.753158, 2.770123, 25.325378], [2.753158, 2.770123, 33.317639], [2.753158, 2.770123, 41.3099], [2.826, 2.826, 0.0], [5.579158, 5.596123, 29.321508], [5.579158, 5.596123, 37.313769], [5.579158, 5.596123, 45.30603], [2.753158, 2.770123, 29.321508], [2.753158, 2.770123, 37.313769], [2.753158, 2.770123, 45.30603], [2.752486, 5.595816, 27.323443], [2.752486, 5.595816, 35.315704], [2.752486, 5.595816, 43.307965], [5.57983, 2.769816, 27.323443], [5.57983, 2.769816, 35.315704], [5.57983, 2.769816, 43.307965], [2.75383, 5.59643, 23.327313], [2.75383, 5.59643, 31.319574], [2.75383, 5.59643, 39.311835], [2.75383, 5.59643, 47.304096], [5.578486, 2.77043, 31.319574], [5.578486, 2.77043, 39.311835], [5.578486, 2.77043, 47.304096]]}, "structure_after_relaxing_A": {"symbols": ["O", "O", "O", "O", "O", "O", "O", "O", "O", "O", "O", "O", "O", "O", "O", "O", "O", "O", "O", "O", "O", "O", "O", "O", "O", "O", "O", "O", "O", "O", "O", "O", "O", "In", "In", "In", "In", "In", "In", "In", "In", "Lu", "Lu", "Lu", "Bi", "Bi", "Bi", "Bi", "Bi", "Bi", "Bi", "Bi", "Bi", "Bi", "Bi", "O", "O", "O", "O", "O", "O", "O", "O", "O", "O", "O", "O", "O", "O", "O", "O", "O", "O", "O", "O", "O", "O", "O", "O", "O", "O", "O", "O", "O", "O", "O", "O", "O", "O", "O", "O", "O", "O", "O", "Nb", "Nb", "Nb", "Nb", "Nb", "Nb", "Nb", "Nb", "Nb", "Nb", "Nb", "Nb", "Nb", "K", "K", "K", "K", "K", "K", "K", "K", "K", "K", "K", "K", "K"], "cell": [[5.652, 0.0, 0.0], [0.0, 5.652, 0.0], [-0.072842, -0.055877, 49.30216]], "positions": [[1.105358, 1.698421, 49.243894], [0.98886, 1.751722, 7.959508], [1.043756, 1.705005, 16.372629], [3.813147, 1.031949, 8.99973], [4.012388, 1.185413, 17.636915], [1.770138, 4.47818, 49.301973], [1.785877, 4.579413, 7.965588], [1.820597, 4.606692, 16.483571], [4.610164, 3.85964, 9.00581], [4.686932, 3.802872, 17.359424], [0.661851, 0.19461, 2.181207], [0.699125, 0.189182, 10.592675], [0.602048, 0.342976, 19.014366], [2.27006, 3.015639, 2.127798], [2.084715, 2.989662, 10.592528], [2.067347, 2.919915, 18.993953], [1.012676, 1.764348, 4.800178], [0.936366, 1.754519, 13.243525], [0.769393, 1.850408, 21.690696], [4.026709, 1.147849, 3.552864], [3.816471, 0.992798, 12.166845], [3.811963, 1.054108, 20.624981], [1.875508, 4.67525, 4.725824], [1.756064, 4.598245, 13.281132], [1.75715, 4.717154, 21.128368], [4.699145, 3.845419, 3.799331], [4.63617, 3.836524, 12.204452], [4.507594, 3.852417, 21.304446], [4.906708, 5.43512, 6.381822], [4.873411, 5.401861, 14.855302], [3.535118, 2.60615, 6.392668], [3.487821, 2.601381, 14.855448], [3.035476, 2.734855, 23.409354], [0.000498, -0.047172, 0.073323], [5.625512, 5.631681, 8.482659], [5.600154, 5.619738, 16.909845], [2.799512, 2.805681, 8.482659], [2.805498, 2.795461, 16.951852], [5.645905, 5.636831, 4.278271], [5.612268, 5.621521, 12.723988], [5.569195, 5.669569, 21.199957], [2.842825, 2.801763, 4.254332], [2.786268, 2.795521, 12.723988], [2.58819, 2.755687, 21.16593], [2.803908, 5.356041, 2.035947], [2.87175, 5.412153, 10.573304], [2.678759, 5.374303, 19.193881], [5.518115, 2.535533, 2.169832], [5.563675, 2.577775, 10.594743], [5.436503, 2.488643, 19.006023], [2.727439, 0.19914, 6.409465], [2.700786, 0.17889, 14.874673], [0.038211, 3.026907, 6.370083], [0.008861, 3.013268, 14.853234], [-0.359892, 3.061486, 23.159344], [1.351176, 1.314425, 25.298857], [1.340267, 1.357055, 33.317419], [1.344565, 1.330042, 41.303431], [4.186303, 1.315877, 25.412571], [4.166267, 1.357191, 33.317859], [4.163156, 1.330739, 41.316536], [3.922651, 1.248886, 0.47369], [1.349023, 4.124792, 25.342673], [1.340049, 4.183055, 33.317419], [1.344462, 4.146013, 41.300708], [4.16186, 4.13686, 25.474079], [4.166049, 4.183191, 33.317859], [4.158256, 4.146421, 41.313681], [4.435623, 3.916739, 0.523206], [5.630385, 5.55356, 27.363344], [5.57865, 5.595776, 35.315704], [5.597745, 5.570941, 43.286509], [2.727654, 2.698707, 27.36706], [2.753666, 2.769776, 35.315704], [2.727403, 2.755446, 43.316936], [1.34453, 1.314398, 29.366645], [1.340267, 1.357055, 37.313989], [1.343405, 1.339918, 45.340302], [4.178514, 1.315335, 29.340244], [4.166267, 1.357191, 37.313549], [4.165135, 1.349443, 45.264876], [1.349223, 4.139362, 29.357093], [1.340049, 4.183055, 37.313989], [1.349401, 4.149168, 45.33952], [4.16578, 4.142156, 29.330179], [4.166049, 4.183191, 37.313549], [4.15111, 4.159403, 45.260455], [5.482053, 5.348214, 23.44529], [5.57646, 5.568429, 31.33165], [5.579666, 5.59647, 39.311835], [5.474701, 5.561133, 47.241355], [2.76383, 2.746885, 31.332042], [2.75265, 2.77047, 39.311835], [2.879549, 2.76047, 47.375866], [5.570303, 5.724667, 25.380509], [5.579158, 5.596123, 33.317639], [5.579754, 5.720322, 41.343284], [2.738733, 2.883651, 25.391105], [2.753158, 2.770123, 33.317639], [2.74999, 2.888921, 41.280837], [2.720637, 2.797582, -0.015371], [5.588029, 5.714929, 29.348517], [5.579158, 5.596123, 37.313769], [5.57081, 5.727176, 45.363426], [2.756357, 2.886742, 29.351377], [2.753158, 2.770123, 37.313769], [2.758349, 2.893275, 45.24697], [2.758453, 5.638559, 27.370306], [2.752486, 5.595816, 35.315704], [2.749812, 5.656131, 43.301331], [5.580624, 2.8175, 27.373356], [5.57983, 2.769816, 35.315704], [5.580169, 2.829909, 43.302202], [2.705359, 5.681022, 23.316141], [2.75773, 5.618404, 31.347087], [2.75383, 5.59643, 39.311835], [2.751941, 5.662503, 47.25653], [5.580652, 2.793073, 31.346801], [5.578486, 2.77043, 39.311835], [5.554894, 2.842638, 47.268406]]}}, "run_times": ["r²SCAN relaxation of a strained layer in the DFT code, 4 runs (20 atoms): 16 to 132 s each on 16 vCPUs (AMD EPYC, Intel Xeon).", "r²SCAN bands and permittivity of a strained layer in the DFT code, 2 runs (20 atoms): 78 to 279 s each on 16 vCPUs (Intel Xeon).", "r²SCAN, HSE06, dielectric-dependent hybrid and spin–orbit levels of a strained layer in the DFT code, 2 runs (20 atoms): 92 to 339 s each on 16 vCPUs (AMD EPYC, Intel Xeon).", "r²SCAN relaxation of the superlattice (120 atoms): 599 s on 16 vCPUs (Intel Xeon)."]}